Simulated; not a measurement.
{"formula": "Y5RhPt2", "space_group": "Pbam", "property": "orbital make-up of the electronic states", "method": {"name": "r²SCAN, with Löwdin's projections of the states", "program": "our DFT code", "known_error": "In our tests on 61 crystals, our DFT code and VASP agreed within 0.05 eV on a centre and 1 point on a share nine times in ten, but another choice of orbitals often changes a share by 10 to 60% of itself, and typically moves a centre by 0.1 eV, or by 0.3 for an early metal's d and 0.7 for a metal's p."}, "notes": ["Our DFT code projects the states on free atoms' orbitals, made orthogonal by Löwdin's method, and our own script averages over energy, so counts and shares are approximate.", "A shell's centre is the mean energy of the middle 80% of its filled states, over all its element's atoms, and its marks are the means around their 10% and 90% points. Its count includes its share of the bonds, so a formally empty shell has one too.", "Energies are from the Fermi level, and states are counted down to −12 eV, or −17 for Y 4d. A shell may have gaps between its marks, so its centre is a mean and needn't be a level. Weight in a distant band can pull a mark far out, and the centre too.", "Densities of states are of both spins, and are converged to about 5%, except beside narrow peaks and in dips. Those at the Fermi level are averaged over about 0.1 eV, so beside a steep edge they take in its tail.", "The rest of the states lies in shells that aren't named, such as most elements' outer s, or in no orbital, as between the atoms. Most metals' empty p shells aren't projected on, so their neighbours' counts and shares take in part of that weight.", "The d shell of Y is wide enough to take in part of the neighbours' states, so its weight in the filled states and at the Fermi level can be too high.", "These states are calculated without spin–orbit coupling, which would split Pt 5d."], "structure": {"cell": {"a": 7.759, "b": 12.013, "c": 4.221}, "sites": [["Y", "2a", 0, 0, 0], ["Y", "4g", 0.1651, 0.2995, 0], ["Y", "4h", 0.1749, 0.5926, 0.5], ["Rh", "2c", 0, 0.5, 0], ["Pt", "4h", 0.0376, 0.8261, 0.5]], "relaxed_in": "r²SCAN", "starting_structure": "a calculated one from the Alexandria database"}, "values": {"filled_shells": {"Y 4d": {"electrons_per_atom": 2.0, "centre_eV": -2.31, "lower_mark_eV": -4.2, "upper_mark_eV": -0.3}, "Rh 4d": {"electrons_per_atom": 8.4, "centre_eV": -3.02, "lower_mark_eV": -3.6, "upper_mark_eV": -2.6}, "Pt 5d": {"electrons_per_atom": 9.0, "centre_eV": -3.57, "lower_mark_eV": -4.1, "upper_mark_eV": -2.9}}, "states_at_the_fermi_level_per_eV_per_atom": 0.74, "mean_states_per_eV_per_atom_in_ranges_from_the_fermi_level": {"−1.5 to 0 eV": 0.5, "−0.3 to 0 eV": 0.59, "0 to 0.3 eV": 0.97, "0 to 1.5 eV": 1.02}, "shares_at_the_fermi_level_percent": {"Y 4d": 71, "Pt 5d": 4, "Rh 4d": 2, "the rest": 23}, "states_at_the_fermi_level_per_eV_per_atom_of_its_element": {"Y 4d": 0.84, "Rh 4d": 0.089, "Pt 5d": 0.12}}, "ground_state": {"method": "r²SCAN", "program": "our DFT code", "energy_above_hull_meV_per_atom": 30, "magnetic_order": "none"}, "notes_on_the_results": {"notes": ["Within 1.5 eV of the Fermi level the density of states, per eV and atom and averaged over about 0.1 eV, is highest (1.26) at +0.45 eV. Within 1.5 eV of the Fermi level it is lowest (0.21) at −0.95 eV."]}, "run_times": {"this_property": ["Our DFT code, r²SCAN single point with density of states (16 atoms, 135 k-points, 864-point k-mesh for the density of states): 51 s on 16 vCPUs (AMD EPYC)."]}}